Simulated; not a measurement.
{"formula": "PtSb2", "space_group": "Pa-3", "property": "the elastic constants, and the bulk, shear and Young's moduli", "method": {"name": "small strains, starting from the crystal as relaxed in PBE", "program": "our DFT code", "run_in": "PBE", "as_run": ["Our DFT code strained the relaxed crystal, in PBE."], "in_general": "The cell is strained slightly along each independent direction, its atoms are relaxed, and the elastic constants are read from the stresses, in the ground state's own method and magnetic order. The moduli are Hill's means for a dense polycrystal at 0 K. They say how a perfect crystal gives at first, and nothing of when it yields or breaks. Our DFT code, VASP or ABINIT gives the forces and stresses, and our own scripts fit the constants to them. Outside our DFT code they also relax the atoms, and they correct VASP's stress for its cutoff."}, "notes": ["Our DFT code strained the relaxed crystal, in PBE."], "values": {"bulk_modulus_in_GPa": 105, "shear_modulus_in_GPa": 56, "Young's_modulus_in_GPa": 143}, "structure": {"cell": {"a": 6.553}, "sites": [["Pt", "4a", 0, 0, 0], ["Sb", "8c", 0.3748, 0.3748, 0.3748]], "relaxed_in": "PBE", "starting_structure": "a measured one from the Crystallography Open Database"}, "notes_on_the_results": {"notes": ["Elastic constants in GPa (atoms relaxed under strains of about 2%): C₁₁ = 210, C₁₂ = 51.8, C₄₄ = 44.3.", "A polycrystal, by Hill's mean: bulk modulus 105 GPa, shear modulus 56.0 GPa, Young's modulus 143 GPa, Poisson's ratio 0.27."]}, "run_times": {"this_calculation": ["Our DFT code, PBE relaxation in a fixed cell for the elastic constants, 2 runs (12 atoms, 11×11×11 k-mesh, 4 steps): 84 to 88 s each on 16 vCPUs (AMD EPYC)."]}}